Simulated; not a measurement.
{"formula": "SrBi2S4", "space_group": "Pnma", "property": "refractive index and optical absorption", "method": {"name": "r²SCAN with spin–orbit coupling, by independent particles, with the shift that would give HSE06's gap without the coupling, and without excitons, local fields or phonons", "program": "dft", "known_error": "In our tests it missed 15 measured gaps of compounds of Tl, Pb or Bi by 0.4 eV on average, mostly too low, and eight refractive indices were 4% too high."}, "notes": ["Each transition is smeared by 0.1 eV, which limits how well an onset is placed.", "The remaining notes are on the crystal's structure and ground state.", "Without spin–orbit coupling, the gap in r²SCAN+rVV10 of a compound of Pb, Bi or Po can be far wider than the real one, as it is in PbTe and Bi₂Te₃.", "With spin–orbit coupling a gap in r²SCAN+rVV10 is usually too narrow, so it needn't be nearer the real one than the gap without."], "structure": {"cell": {"a": 12.122, "b": 4.042, "c": 14.677}, "sites": [["Sr", "4c", 0.2433, 0.25, 0.1624], ["Bi", "4c", 0.0702, 0.25, 0.3882], ["Bi", "4c", 0.0784, 0.25, 0.8995], ["S", "4c", 0.0869, 0.25, 0.5828], ["S", "4c", 0.2892, 0.25, 0.816], ["S", "4c", 0.3646, 0.25, 0.5325], ["S", "4c", 0.4796, 0.25, 0.2838]], "relaxed_in": "r²SCAN+rVV10", "starting_structure": "a guess, made by putting other elements into another crystal's structure, and relaxing or resizing it with learned potentials"}, "values": {"refractive_index_at_long_wavelengths": 3.23, "electronic_permittivity": 10.5, "refractive_index_at_589_nm": 3.96, "refractive_index_at_589_nm_by_polarisation": {"along a": 3.79, "along b": 3.9, "along c": 4.17}, "birefringence_at_long_wavelengths": 0.186, "birefringence_at_589_nm": 0.384, "abbe_number": null, "onset_of_direct_absorption_at_1_per_μm_eV": 1.51, "onset_above_band_gap_eV": 0.11, "onset_of_direct_absorption_at_10_per_μm_eV": 1.97, "direct_absorption_at_589_nm_per_μm": 16, "efficiency_of_an_ideal_solar_cell_0.5_μm_thick_by_direct_absorption_percent": 29.6}, "ground_state": {"method": "r²SCAN+rVV10", "program": "dft", "energy_above_hull_meV_per_atom": 1, "magnetic_order": "none"}, "notes_on_the_results": {"notes": ["Every transition is moved up by 0.31 eV, which without the coupling would make the least direct gap 2.18 eV, as in HSE06. The coupling narrows r²SCAN's least direct gap by 0.78 eV, to 1.08 eV, which the shift makes 1.40 eV. It narrows r²SCAN's band gap by 0.78 eV, and the same change turns the 2.18 eV in HSE06 into 1.40 eV.", "Some polarisation reaches 1 per μm at 1.45 eV, and at 1.70 eV all of them do, a spread of 0.25 eV. By axis, it is first reached at 1.52 eV along a, 1.70 eV along b and 1.45 eV along c.", "Up to 8 eV, the mean ε₂, smoothed, has a peak of 13 at 3.2 eV.", "Light of 589 nm lies above the direct gap, so the index there is the real part of a complex one, which we haven't tested and which can change fast with the wavelength. The mean index doesn't rise from 656 nm to 486, where it is 3.98 and 3.96, so it has no Abbe number.", "Sunlight (AM1.5G) offers 33.1 mA/cm² above the band gap of 1.40 eV, of which a film 500 nm thick on a mirror, with no reflection at its front, absorbs 29.4. With only the radiative loss of a perfect absorber with that gap, a film's efficiency would be 29.6%.", "Without the coupling, by the same functional and shift, absorption would reach 1 per μm at 2.33 eV, which is 0.15 eV above its band gap of 2.18 eV; the spread between polarisations would be 0.21 eV; the index at 589 nm would be 3.51; a film's efficiency would be 15.1%.", "The remaining notes are on the crystal's structure and ground state.", "An estimate puts this formula's other structure higher. It rests on a stored DFT result in the DFT code's r²SCAN+D3, shifted by a fit to the scale of the DFT code's r²SCAN+rVV10. Only the shift depends on a structure that a learned potential relaxed."]}, "run_times": {"this_property": ["r²SCAN single point (28 atoms, 12 k-points): 20 s on 4 vCPUs (AMD EPYC).", "r²SCAN single point (28 atoms, 81 k-points): 17 s on 16 vCPUs (AMD EPYC).", "r²SCAN single point with band energies, 2 runs (28 atoms, 12 k-points): 15 s (bands at 19 k-points) and 23 s (bands at 45 k-points) on 16 vCPUs (AMD EPYC).", "HSE06 single point with band energies (28 atoms, 12 k-points, bands at 7 k-points): 47 s on 32 vCPUs (AMD EPYC).", "r²SCAN+SOC single point with band energies (28 atoms, 12 k-points, with a search for the band edges over many further k-points): 59 s on 16 vCPUs (AMD EPYC).", "r²SCAN+SOC single point with independent-particle optics (28 atoms, 12 k-points, 324-point k-mesh for the optics, 300 empty bands): 66 min on 32 vCPUs (AMD EPYC).", "r²SCAN single point with independent-particle optics, 2 runs (28 atoms, 150 empty bands): 5.8 min (12 k-points, 324-point k-mesh for the optics) and 8.1 min (24 k-points) on 16 vCPUs (AMD EPYC).", "Together these used 40 vCPU-hours."]}}